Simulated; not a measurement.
{"formula": "KPdCl2F", "space_group": "P4/mmm", "property": "refractive index and optical absorption", "method": {"name": "r²SCAN by independent particles, moved to HSE06's gap, without excitons, local fields, phonons or spin–orbit coupling", "program": "dft", "known_error": "We have no test on magnets, and in our tests on 54 other crystals with direct gaps over 1.2 eV, it missed the refractive index measured below the gap by 3% on average."}, "notes": ["The onsets share the error of HSE06's gap. In our one test on a magnet of a 4d or 5d metal HSE06's gap was about 2 eV wider than the measured one, and in 44 magnetic insulators of 3d metals it missed by 0.7 eV on average.", "The remaining notes are on the crystal's structure and ground state.", "r²SCAN can choose the wrong magnetic order, or give one to a crystal that really has none."], "caution": "Some of these results are doubtful; see the notes after them.", "structure": {"cell": {"a": 4.962, "c": 4.248}, "sites": [["K", "1a", 0, 0, 0], ["Pd", "1d", 0.5, 0.5, 0.5], ["Cl", "2e", 0, 0.5, 0.5], ["F", "1c", 0.5, 0.5, 0]], "relaxed_in": "r²SCAN", "starting_structure": "a calculated one from the Alexandria database"}, "values": {"refractive_index_at_long_wavelengths": 2.58, "electronic_permittivity": 6.66, "refractive_index_at_589_nm": 3.47, "refractive_index_at_589_nm_by_polarisation": {"across c": 3.84, "along c": 2.56}, "birefringence_at_long_wavelengths": 0.636, "birefringence_at_589_nm": 1.286, "abbe_number": null, "onset_of_direct_absorption_at_1_per_μm_eV": 2.41, "onset_above_band_gap_eV": 0.46, "onset_of_direct_absorption_at_10_per_μm_eV": 2.46, "direct_absorption_at_589_nm_per_μm": 0, "efficiency_of_an_ideal_solar_cell_0.5_μm_thick_by_direct_absorption_percent": 11.0}, "ground_state": {"method": "r²SCAN", "program": "dft", "energy_above_hull_meV_per_atom": 37, "magnetic_order": "antiferromagnetic"}, "notes_on_the_results": {"notes": ["Every transition is moved up by 1.29 eV, which makes the least direct gap 2.41 eV, as in HSE06. The band gap in HSE06 is 1.95 eV, and without phonons nothing is absorbed between the two.", "The transition across r²SCAN's least direct gap is allowed: its Kane energy 2|p|²/m is 1.09 eV, as a mean over polarisations (1.6 across c and 0.00 along c). Another strong transition lies only 0.07 eV higher, and isn't counted.", "Some polarisation reaches 1 per μm at 2.41 eV, and at 2.50 eV all of them do, a spread of 0.09 eV. By axis, it is first reached at 2.41 eV across c and 2.50 eV along c.", "Up to 9 eV, the mean ε₂, smoothed by 0.1 eV, has peaks of 24 at 2.6 eV, 0.48 at 5.7 eV and 1.1 at 7.1 eV.", "The mean index rises by 2.7169 from 656 to 486 nm, for an Abbe number of 0.9, which doesn't count, since the crystal absorbs at or near those wavelengths.", "Sunlight (AM1.5G) offers 15.7 mA/cm² above the band gap of 1.95 eV, of which a film 500 nm thick on a mirror, with no reflection at its front, absorbs 7.3 by direct transitions. With only the radiative loss of a perfect absorber with that gap, a film's efficiency would be 11.0%. With so indirect a gap a real film also absorbs with a phonon's help, as silicon does, and could be far more efficient. That is as uncertain as the absorption near the edge.", "The shift exceeds the gap that it corrects, so the strength of the absorption near the edge is uncertain. Where that absorption is strong, the index is uncertain too, even at long wavelengths. In a magnet one shift for all transitions is crude, and those within an ion's own shell, which colour many such crystals, are missing.", "The remaining notes are on the crystal's structure and ground state.", "Without a U, the gap in r²SCAN of a compound with moments on an open d shell can be several times too narrow."]}, "run_times": {"this_property": ["HSE06 single point with band energies (10 atoms, 45 k-points, bands at 4 k-points, spin-polarised): 26 s on 16 vCPUs (Intel Xeon).", "r²SCAN single point with independent-particle optics (10 atoms, 192 k-points, 48-point k-mesh for the optics, 99 bands, k·p interpolation between the k-points, spin-polarised): 1.9 min on 4 vCPUs (Intel Xeon).", "r²SCAN single point with independent-particle optics (10 atoms, 192 k-points, 1 k-point for the optics, 25 empty bands, spin-polarised): 35 s on 4 vCPUs (Intel Xeon).", "Together these used 17 vCPU-minutes."]}}